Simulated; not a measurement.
{"formula": "Mg3RhCu2In3", "space_group": "P-62m", "property": "orbital make-up of the electronic states", "method": {"name": "r²SCAN, with Löwdin's projections of the states", "program": "our DFT code", "known_error": "In our tests on 61 crystals, our DFT code and VASP agreed within 0.05 eV on a centre and 1 point on a share nine times in ten, but another choice of orbitals often changes a share by 10 to 60% of itself, and typically moves a centre by 0.1 eV, or by 0.3 for an early metal's d and 0.7 for a metal's p."}, "notes": ["Our DFT code projects the states on free atoms' orbitals, made orthogonal by Löwdin's method, and our own script averages over energy, so counts and shares are approximate.", "A shell's centre is the mean energy of the middle 80% of its filled states, over all its element's atoms, and its marks are the means around their 10% and 90% points. Its count includes its share of the bonds, so a formally empty shell has one too.", "Energies are from the Fermi level, and states are counted down to −12 eV, or −17 for In 5s and In 5p. A shell may have gaps between its marks, so its centre is a mean and needn't be a level. Weight in a distant band can pull a mark far out, and the centre too.", "Densities of states are of both spins, and are converged to about 5%, except beside narrow peaks and in dips. Those at the Fermi level are averaged over about 0.1 eV, so beside a steep edge they take in its tail.", "The rest of the states lies in shells that aren't named, such as most elements' outer s, or in no orbital, as between the atoms. Most metals' empty p shells aren't projected on, so their neighbours' counts and shares take in part of that weight.", "These states are calculated without spin–orbit coupling, which would split In 5p."], "values": {"filled_shells": {"Rh 4d": {"electrons_per_atom": 8.8, "centre_eV": -2.17, "lower_mark_eV": -3.4, "upper_mark_eV": -1.1}, "Cu 3d": {"electrons_per_atom": 9.8, "centre_eV": -3.17, "lower_mark_eV": -3.8, "upper_mark_eV": -2.5}, "In 5s": {"electrons_per_atom": 1.4, "centre_eV": -5.71, "lower_mark_eV": -8.5, "upper_mark_eV": -1.3}, "In 5p": {"electrons_per_atom": 2.8, "centre_eV": -3.21, "lower_mark_eV": -6.6, "upper_mark_eV": -0.6}}, "states_at_the_fermi_level_per_eV_per_atom": 0.32, "mean_states_per_eV_per_atom_in_ranges_from_the_fermi_level": {"−1.5 to 0 eV": 0.45, "−0.3 to 0 eV": 0.38, "0 to 0.3 eV": 0.26, "0 to 1.5 eV": 0.29}, "shares_at_the_fermi_level_percent": {"In 5p": 44, "Rh 4d": 15, "In 5s": 11, "Cu 3d": 6, "the rest": 24}, "states_at_the_fermi_level_per_eV_per_atom_of_its_element": {"Rh 4d": 0.45, "Cu 3d": 0.082, "In 5s": 0.11, "In 5p": 0.42}}, "structure": {"cell": {"a": 7.649, "c": 3.182}, "sites": [["Mg", "3f", 0.2744, 0, 0], ["Rh", "1b", 0, 0, 0.5], ["Cu", "2c", "1/3", "2/3", 0], ["In", "3g", 0.6238, 0, 0.5]], "relaxed_in": "r²SCAN", "starting_structure": "a calculated one from the Alexandria database"}, "ground_state": {"method": "r²SCAN", "program": "our DFT code", "energy_above_hull_meV_per_atom": 80, "magnetic_order": "none"}, "notes_on_the_results": {"notes": ["Within 1.5 eV of the Fermi level the density of states, per eV and atom and averaged over about 0.1 eV, is highest (0.80) at −1.35 eV. Within 1.5 eV of the Fermi level it is lowest (0.26) at +0.15 eV."]}, "run_times": {"this_property": ["Our DFT code, r²SCAN single point with density of states (9 atoms, 396 k-points, 2,100-point k-mesh for the density of states): 21 s on 16 vCPUs (AMD EPYC)."]}}